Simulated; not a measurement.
{"formula": "Ca2V3O8", "space_group": "C2/m", "property": "band gap", "method": {"name": "HSE06, without phonons or spin–orbit coupling", "program": "dft", "known_error": "In our tests on seven magnetic oxides of Ti or V, HSE06's gap was 0.9 to 2.2 eV wider than the measured one."}, "notes": ["The least direct gap is taken within one spin.", "HSE06's band edges were sought on its k-mesh, at points where the ground state's bands lie at or near their edges, and where its own levels pointed to a narrower gap. So a place that symmetry doesn't fix is usually taken from those bands, and is only rough.", "HSE06 can hold up moments and open a false gap in a compound that is really a metal, as many with one d electron or a mixed valence are.", "Coordinates of k are in the reciprocal axes of the conventional cell.", "The remaining notes are on the crystal's structure and ground state.", "r²SCAN+U can choose the wrong magnetic order, or give one to a crystal that really has none.", "A U can give moments to a compound with one d electron that really has none, as it does the metal SrVO₃, and VO₂, whose ions really pair."], "caution": "The crystal's structure or ground state is in some doubt; see the notes after the results.", "values": {"band_gap_eV": 2.45, "gap_type": "indirect", "valence_top_at": "near k = (0, 0.5, 0.5)", "conduction_bottom_at": "zone-boundary point k = (0, 0, 0.5)", "least_direct_gap_eV": 2.7, "least_direct_gap_at": "near k = (0.48, 0, −0.51)", "sizes_of_the_largest_moments_within_atomic_spheres_μB": {"V": 0.8}}, "structure": {"cell": {"a": 11.137, "b": 6.19, "c": 4.872, "beta": 111.26}, "sites": [["Ca", "4i", 0.2758, 0, 0.8403], ["V", "2a", 0, 0, 0], ["V", "4h", 0, 0.2707, 0.5], ["O", "4i", 0.0996, 0, 0.3934], ["O", "4i", 0.3975, 0, 0.5454], ["O", "8j", 0.1039, 0.2183, 0.8867]], "relaxed_in": "r²SCAN+U (U = 1 eV on V)", "starting_structure": "a calculated one from the Materials Project"}, "ground_state": {"method": "r²SCAN+U", "program": "dft", "energy_above_hull_meV_per_atom": 23, "band_gap_eV": 0.96, "magnetic_order": "ferromagnetic", "kind_of_order_is_decided_in_this_method": false}, "notes_on_the_results": {"notes": ["Both edges belong to the majority spin.", "The remaining notes are on the crystal's structure and ground state.", "The magnetic order is undecided, since the lowest states are too close to rank with confidence.", "The gap depends on the order: in r²SCAN+U and on the same k-points, another state, with opposed spins and no net moment, has a gap that is 0.08 eV wider."]}, "run_times": {"this_property": ["HSE06 single point with band energies (13 atoms, 48 k-points, bands at 4 k-points, spin-polarised): 87 s on 16 vCPUs (AMD EPYC)."]}}